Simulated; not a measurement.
{"what": "the Si 2p and O 1s XPS lines at a defect", "defect": "a dangling bond on Si, backed by three O", "place": "1.2 Å into the amorphous SiO₂ from interface 1, Si(111) under SiO₂", "stack": "SiO₂ on Si(111) (model 2)", "series": ["XPS lines: the dangling bonds of one stack, in a stack of SiO₂ on Si(111) (model 2)"], "model": "The clean cell has 271 atoms and is 11.5 × 13.3 Å in the plane. It repeats 19 Å of Si and 11 Å of amorphous SiO₂, with no vacuum. In the plane the Si has r²SCAN's lattice constant (a = 5.444 Å). The film is one small, fully bonded network of about 2.3 g/cm³, which stands in for the glass. The channel's atoms with one, two and three bonds to O number 7, 0 and 4 at interface 1, and 10, 0 and 1 at interface 2. The cell is one of 48 networks that were annealed by switching bonds under a model of springs, with four H atoms on chosen sorts of site. The learned potential PET-MAD relaxed the lowest, and r²SCAN chose among eight for a low energy, a clean gap, a small field in the channel and a usual density. The cell was aged until 47 anneals and pushes with PET-MAD proposed nothing that r²SCAN put 0.01 eV lower. r²SCAN then relaxed its atoms and its period. A real interface has many local structures, and this is only one.", "method": "XPS binding energies by ΔSCF in VASP 6.6.1, with plane waves to 420 eV and PAW potentials, in the screened hybrid HSE06, the meta-GGA r²SCAN and the GGA PBEsol, each self-consistent. A binding energy is the total energy with one core electron taken from one atom, less the ground state's, with the atoms held. The valence electrons relax about the hole. The hole is spherical and has no spin, and the other core electrons are frozen, so there are no multiplets, spin–orbit splittings, satellites or widths. The structures were relaxed beforehand in our DFT code's HSE06. The runs have the one k-point (¼, ¼, ¼). The electron leaves the cell, and the hole's periodic images are removed by this study's own solution of Komsa and Pasquarello's model, with the layers' calculated optical permittivities. That leaves a lone hole at its nearest interface, with the thick layer on each side going on for ever, and with any layer of under 8.5 Å between them as it is. No layer has free carriers. The defect has the lowest form that a search found near its site, from starts that were built by rule or proposed by learned potentials. It's named as it was built, and its bonds show what it became. Only a few of the added and near atoms have a hole. Most near ones were picked for a bond to an added atom or for the largest change of their potential in our DFT code, so they aren't typical. Each charge has the spin that a search for lower electronic states found in our DFT code, and keeps it with the hole. Of the charges that stayed at the defect, those given are up to three that HSE06 has lowest as the Fermi level crosses the gap of Si, with the one at its top, and the neutral one of a bare O vacancy. None under −4 was tried, and those over +4 only for some impurities and added protons. The defect's own images are removed by that model too, with static permittivities, and its cell is lined up with the clean stack at the far atoms. The PAW files are H, O and Si_GW. VASP's warning from BRMIX comes once, as a charged cell's run starts from neutral atoms' densities, and is harmless there. Where mixing didn't settle, a run went on by direct minimisation, and any error from FEXCP is that first try's.", "known_errors": "Against measurements, this study's HSE06 values (r²SCAN's at metals) were off on average by 0.32 eV (28.4%) in 55 shifts of atoms at interfaces or defects (with the right sign in 50 of the 51 of 0.3 eV or more), 0.33 eV (12.1%) in 16 shifts between layers (with the right sign in 16 of the 16 of 0.3 eV or more) and 0.42 eV (42% of a typical shift of 1 eV) in 38 lines counted from another element's or from a metal's Fermi level. Our marks are 25% with nine right signs in ten for each of the first two groups, and 0.5 eV for the third. By those, the first misses. Without GeO₂'s values, whose miss led us to change Ge's PAW file, the first group was 0.29 eV (26.6%) off, and the first misses. 49 more measured values have no calculated one. A measured peak's assignment to a bonding is itself often inferred, and some were measured on another shell, as Ga's and Ge's 3d. Of the shifts in the first two groups, Si's 36 were 0.20 eV (10.8%) off; O's 12 were 0.50 eV (32.1%) off. As a test of the frozen core, HSE06's shifts between gas molecules were set against all-electron ΔSCF in PySCF: Si 2p was, on average over 5 shifts, 0.26 eV (12%) too large; O 1s was, on average over 15 shifts, 0.02 eV (1%) off. In r²SCAN, a cell of twice the area moved six shifts in three clean stacks by up to 0.04 eV (4% of a shift of 1 eV), and a 4 × 4 mesh of k-points by up to 0.01. A shift between two layers includes this model's interface dipole. Its error can only be judged from the band offsets, which have the functional's own error too. In our DFT code's HSE06 its barrier for holes from Si into amorphous SiO₂, as a mean over its interfaces, is 0.78 eV (17%) under the median of 4 laboratories' measurements. Over this study's defects the size checks average 0.02, 0.03 and 0.07 eV at charges 0, ±1 and ±2 (about 9, 3 and 6% of the initial-state changes), though far-reaching forms have none. At ±3 and ±4, where few have one, the correction for the defect's images averages 0.4 eV (25%). No higher charge has one, so those are the least sure. ", "notes": ["The Fermi levels given are this cell's. With the changes of HSE06's energies in a cell of twice the area, another charge is the lowest over 11% of the gap.", "An unpaired electron splits the lines of the atoms that it lies on, and the values are of the mean.", "No value is given where a run didn't converge or gave no result. That is so in HSE06 for Si147 in charge +1.", "No value is given where the hole pulls an empty level under the filled ones, and draws electrons into it, which sudden photoemission need not do. That is so in r²SCAN and PBEsol for Si147 in charge +1 and Si147 in charge 0.", "No value is given where the far atoms' levels don't move as a lone hole would move them, so that its images can't be removed. That is so in PBEsol for O201 in charge +1 and Si151 in charge +1.", "A hole and its periodic images can pull an empty level under the filled ones, and the lowest state then has electrons in that level, which sudden photoemission need not put there. Where that happened or was likely, or the run didn't settle, the value is instead that of the state which direct minimisation reaches from the ground state's orbitals, with no empty bands, of which VASP warns. That is so in r²SCAN for Si151 in charge +1.", "No value is given where it wasn't run, as r²SCAN's hole had drawn electrons into an empty level. That is so in HSE06 for Si147 in charge 0."], "conventions": "A shift is positive where the binding energy is higher, and counts from a layer's mean line in the clean stack: Si 2p from that of the Si and O 1s from that of the amorphous SiO₂. A mean line is that of the layer's regular inner atoms, with their mean initial state and the mean screening of up to three of them. A shift's initial-state part is that of the core's Kohn–Sham level in the ground state, and its final-state part is the rest, which comes from how the hole is screened. Each binding energy is calculated as a difference from the same line in a gas, and put on an absolute scale by the measured Si 2p at 107.3 eV in SiH₄ (as given in Ozaki, arXiv:1607.05544, 2016) and O 1s at 539.9 eV in H₂O (as given in Huang, J. Chem. Theory Comput., 20, 7990, 2024). A shift uses no measured value. The valence edge of Si is its bulk's, at the layer's middle in the clean stack, in each functional's own bands, and a crystal's includes spin–orbit coupling. Its distance from this cell's last filled level is our DFT code's, with r²SCAN's for PBEsol. A measurement from the Fermi level is higher by that level's height over the edge. An IAO charge is an atom's charge in our DFT code's intrinsic atomic orbitals, in HSE06, without the hole. Atoms keep their numbers in the clean stack. A depth counts from the plane that divides two layers, which an interface's own atoms can lie on either side of. Both interfaces are Si(111) under SiO₂. Added atoms follow the last. A change is an atom's binding energy with the defect, less its own in the clean stack. Places in Å count from the defect's centre, with z across the layers. A size check is what a cell of twice the area, relaxed again, would add to a line's initial-state part, going by the potential at that atom in our DFT code's HSE06. The values don't include it.", "mean_lines_of_the_clean_stack": [{"line": "Si 2p", "layer": "Si", "inner_atoms": 96, "of_which_a_hole_counts_in_the_mean": 1, "shift_eV": "the zero", "Si 2p binding energy from the valence edge of Si, eV": {"HSE06": 99.16, "r²SCAN": 99.3, "PBEsol": 99.62}, "standard_deviation_of_their_initial_state_shifts_in_PBEsol_eV": 0.06, "slope_of_the_layer's_initial_state_shifts_along_z_in_PBEsol_eV_per_nm": 0.0, "part of the line that is screening by the other layers, in the continuum model, eV": 0.02}, {"line": "Si 2p", "layer": "amorphous SiO₂", "inner_atoms": 18, "of_which_a_hole_counts_in_the_mean": 3, "shift_eV": {"HSE06": 4.01, "r²SCAN": 4.13, "PBEsol": 3.75}, "Si 2p binding energy from the valence edge of Si, eV": {"HSE06": 103.17, "r²SCAN": 103.43, "PBEsol": 103.37}, "standard_deviation_of_their_initial_state_shifts_in_PBEsol_eV": 0.16, "slope_of_the_layer's_initial_state_shifts_along_z_in_PBEsol_eV_per_nm": -0.19, "part of the line that is screening by the other layers, in the continuum model, eV": -0.22}, {"line": "O 1s", "layer": "amorphous SiO₂", "inner_atoms": 33, "of_which_a_hole_counts_in_the_mean": 3, "shift_eV": "the zero", "O 1s binding energy from the valence edge of Si, eV": {"HSE06": 532.17, "r²SCAN": 532.49, "PBEsol": 532.66}, "standard_deviation_of_their_initial_state_shifts_in_PBEsol_eV": 0.12, "slope_of_the_layer's_initial_state_shifts_along_z_in_PBEsol_eV_per_nm": -0.19, "part of the line that is screening by the other layers, in the continuum model, eV": -0.23}], "the_same_atoms_in_the_clean_stack": [{"atom": "Si147", "place": "1.2 Å into the amorphous SiO₂ from interface 1", "bonds_angstrom": {"H148": 1.457, "O264": 1.614, "O207": 1.616, "O203": 1.621}, "iao_charge": 1.53, "Si 2p shift, eV": {"HSE06": 2.83, "r²SCAN": 2.94, "PBEsol": 2.59}, "parts_of_PBEsol's_shift_eV": {"initial_state": 0.77, "final_state": 1.82}}, {"atom": "O201", "place": "1.2 Å into the amorphous SiO₂ from interface 1", "bonds_angstrom": {"Si154": 1.612, "Si151": 1.626}, "bond_angles_degrees": [143], "iao_charge": -0.91, "O 1s shift, eV": {"HSE06": -0.73, "r²SCAN": -0.73, "PBEsol": -0.73}, "parts_of_PBEsol's_shift_eV": {"initial_state": -0.11, "final_state": -0.62}}, {"atom": "Si151", "place": "0.6 Å into the amorphous SiO₂ from interface 1", "bonds_angstrom": {"O189": 1.615, "O201": 1.626, "O194": 1.63, "Si135": 2.341}, "iao_charge": 1.48, "Si 2p shift, eV": {"HSE06": 2.56, "r²SCAN": 2.63, "PBEsol": 2.34}, "parts_of_PBEsol's_shift_eV": {"initial_state": 1.08, "final_state": 1.26}}], "with_the_defect": [{"charge": "+1", "net_spin_moment_mu_B": 0, "Fermi levels at which our DFT code's HSE06 has it lowest of the charges that stayed at the defect, in eV over the valence edge of Si where that layer comes nearest, in a gap of 1.13 eV": [0.0, 0.27], "place": "1.0 Å into the amorphous SiO₂ from interface 1", "new_bonds_angstrom": {"Si147–O201": 1.84}, "atoms_with_a_hole": [{"atom": "Si147", "which": "0.0 Å from the defect's centre", "place": "1.0 Å into the amorphous SiO₂ from interface 1", "bonds_angstrom": {"O203": 1.579, "O264": 1.59, "O207": 1.609, "O201": 1.835}, "iao_charge": 1.82, "size_check_eV": -0.05}, {"atom": "O201", "which": "1.8 Å from the defect's centre", "place": "1.4 Å into the amorphous SiO₂ from interface 1", "bonds_angstrom": {"Si154": 1.755, "Si147": 1.835, "Si151": 1.89}, "bond_angles_degrees": [112, 115, 123], "iao_charge": -0.82, "O 1s shift, eV": {"HSE06": 1.7, "r²SCAN": 1.64}, "change_eV": {"HSE06": 2.44, "r²SCAN": 2.37}, "size_check_eV": -0.02}, {"atom": "Si151", "which": "3.3 Å from the defect's centre", "place": "0.6 Å into the amorphous SiO₂ from interface 1", "bonds_angstrom": {"O189": 1.59, "O194": 1.615, "O201": 1.89, "Si135": 2.353}, "iao_charge": 1.4, "Si 2p shift, eV": {"HSE06": 3.8, "r²SCAN": 3.79}, "change_eV": {"HSE06": 1.24, "r²SCAN": 1.15}, "size_check_eV": -0.01}], "near_atoms_angstrom": {"Si147": [0.0, 0.0, 0.0], "O203": [-0.76, 0.01, -1.39], "O264": [1.59, -0.01, -0.04], "O207": [-0.5, 1.32, 0.77], "O201": [-0.33, -1.77, 0.35], "Si154": [1.15, -2.7, 0.52], "Si141": [-0.32, 0.32, -2.97], "Si174": [-1.16, 2.83, 0.51], "Si171": [3.2, 0.07, -0.38], "Si151": [-1.77, -2.72, -0.44], "O220": [1.81, -2.07, 1.82], "O198": [1.67, -2.7, -0.99], "O265": [-3.23, 0.59, 0.87], "O189": [-2.94, -1.77, 0.05], "O245": [-1.7, 3.04, -1.0], "O212": [2.06, 2.86, 1.27], "Si162": [-3.85, -0.43, -0.2]}, "PBEsol's initial-state changes of the near atoms' lines, with no hole, eV": {"Si147 2p": 2.13, "O203 1s": 0.91, "O264 1s": 1.1, "O207 1s": 1.08, "O201 1s": 2.72, "Si154 2p": 1.26, "Si141 2p": 0.42, "Si174 2p": 0.75, "Si171 2p": 0.67, "Si151 2p": 1.29, "O220 1s": 0.74, "O198 1s": 0.68, "O265 1s": 0.34, "O189 1s": 0.76, "O245 1s": 0.49, "O212 1s": 0.27, "Si162 2p": 0.43}}, {"charge": "0", "net_spin_moment_mu_B": 1, "hirshfeld_spins_in_dft's_HSE06": {"Si147": 0.69}, "Fermi levels at which our DFT code's HSE06 has it lowest of the charges that stayed at the defect, in eV over the valence edge of Si where that layer comes nearest, in a gap of 1.13 eV": [0.28, 1.13], "place": "1.2 Å into the amorphous SiO₂ from interface 1", "atoms_with_a_hole": [{"atom": "Si147", "which": "0.0 Å from the defect's centre", "place": "1.2 Å into the amorphous SiO₂ from interface 1", "bonds_angstrom": {"O264": 1.622, "O207": 1.623, "O203": 1.628}, "bond_angles_degrees": [102, 106, 110], "iao_charge": 1.38, "size_check_eV": 0.0}, {"atom": "O201", "which": "3.0 Å from the defect's centre", "place": "1.3 Å into the amorphous SiO₂ from interface 1", "bonds_angstrom": {"Si154": 1.614, "Si151": 1.629}, "bond_angles_degrees": [142], "iao_charge": -0.91, "O 1s shift, eV": {"HSE06": -0.73, "r²SCAN": -0.73, "PBEsol": -0.74}, "parts_of_PBEsol's_shift_eV": {"initial_state": -0.06, "final_state": -0.68}, "change_eV": {"HSE06": 0.0, "r²SCAN": 0.0, "PBEsol": -0.01}, "parts_of_PBEsol's_change_eV": {"initial_state": 0.05, "final_state": -0.06}, "size_check_eV": 0.0}, {"atom": "Si151", "which": "4.0 Å from the defect's centre", "place": "0.6 Å into the amorphous SiO₂ from interface 1", "bonds_angstrom": {"O189": 1.614, "O201": 1.629, "O194": 1.63, "Si135": 2.342}, "iao_charge": 1.48, "Si 2p shift, eV": {"HSE06": 2.57, "r²SCAN": 2.64, "PBEsol": 2.35}, "parts_of_PBEsol's_shift_eV": {"initial_state": 1.1, "final_state": 1.25}, "change_eV": {"HSE06": 0.01, "r²SCAN": 0.01, "PBEsol": 0.01}, "parts_of_PBEsol's_change_eV": {"initial_state": 0.02, "final_state": -0.01}, "size_check_eV": 0.0}], "near_atoms_angstrom": {"Si147": [0.0, 0.0, 0.0], "O264": [1.58, -0.31, -0.19], "O207": [-0.28, 1.59, -0.13], "O203": [-0.73, -0.59, -1.33], "Si141": [-0.37, -0.22, -2.91], "O201": [-0.44, -2.93, 0.06], "Si174": [-1.23, 2.86, 0.18], "O265": [-3.08, 0.11, 0.62], "Si171": [3.17, -0.35, -0.51], "O212": [2.0, 2.54, 1.2], "O220": [1.68, -2.63, 1.6], "Si154": [1.08, -3.4, 0.32], "O196": [-2.31, 2.54, 1.32], "O189": [-2.98, -2.38, -0.09], "Si132": [1.59, 1.07, -3.38], "O198": [1.83, -3.28, -1.11], "Si162": [-3.78, -0.99, -0.34], "Si151": [-1.86, -3.44, -0.56]}, "PBEsol's initial-state changes of the near atoms' lines, with no hole, eV": {"Si147 2p": 0.3, "O264 1s": 0.09, "O207 1s": 0.11, "O203 1s": 0.04, "Si141 2p": -0.01, "O201 1s": 0.05, "Si174 2p": 0.02, "O265 1s": 0.04, "Si171 2p": 0.02, "O212 1s": -0.01, "O220 1s": 0.0, "Si154 2p": 0.01, "O196 1s": 0.01, "O189 1s": 0.01, "Si132 2p": 0.0, "O198 1s": 0.01, "Si162 2p": 0.02}}], "agreement_of_the_functionals_on_the_changes": {"margin": 0.1, "all methods": {"on_each_atom's_sign": {"agree": 2, "disagree": 0, "too_close_to_tell": 2}, "on_each_pair's_order": {"agree": 5, "disagree": 0, "too_close_to_tell": 1}}, "r²SCAN against HSE06": {"on_each_atom's_sign": {"agree": 2, "disagree": 0, "too_close_to_tell": 2}, "on_each_pair's_order": {"agree": 5, "disagree": 0, "too_close_to_tell": 1}, "mean_difference": -0.04, "mean_absolute_difference_as_percent_of_the_mean_size": 4.3, "mean_absolute_difference_in_changes_between_atoms_as_percent_of_their_mean_size": 4.0}, "PBEsol against HSE06": {"on_each_atom's_sign": {"agree": 0, "disagree": 0, "too_close_to_tell": 2}, "on_each_pair's_order": {"agree": 0, "disagree": 0, "too_close_to_tell": 1}, "mean_difference": -0.005, "mean_absolute_difference_as_percent_of_the_mean_size": null, "mean_absolute_difference_in_changes_between_atoms_as_percent_of_their_mean_size": null}}, "median minutes for one hole on 32 CPUs, with each functional starting from the last one's orbitals": {"PBEsol": 5.7, "r²SCAN": 7.2, "HSE06": 29.4}, "run_times": ["single points of the ground state in VASP, in PBEsol, then r²SCAN, then HSE06, 3 runs (270 to 271 atoms): 2,353 to 5,600 s each on 32 vCPUs (AMD EPYC).", "single points with a core hole in VASP, in PBEsol, then r²SCAN, then HSE06, 15 runs (270 to 271 atoms): 1,876 to 8,292 s each on 32 vCPUs (AMD EPYC, Intel Xeon).", "single points with a core hole and no empty bands in VASP, from PBEsol's ground state, in PBEsol, then r²SCAN (270 atoms): 906 s on 32 vCPUs (AMD EPYC).", "single points with a core hole in VASP, in PBEsol, then r²SCAN (270 atoms): 1,355 s on 32 vCPUs (AMD EPYC)."]}